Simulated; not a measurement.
{"formula": "Sc4AuGaO", "space_group": "Cmcm", "property": "orbital make-up of the electronic states", "method": {"name": "r²SCAN, with Löwdin's projections of the states", "program": "our DFT code", "known_error": "In our tests on 61 crystals, our DFT code and VASP agreed within 0.05 eV on a centre and 1 point on a share nine times in ten, but another choice of orbitals often changes a share by 10 to 60% of itself, and typically moves a centre by 0.1 eV, or by 0.3 for an early metal's d and 0.7 for a metal's p."}, "notes": ["Our DFT code projects the states on free atoms' orbitals, made orthogonal by Löwdin's method, and our own script averages over energy, so counts and shares are approximate.", "A shell's centre is the mean energy of the middle 80% of its filled states, over all its element's atoms, and its marks are the means around their 10% and 90% points. Its count includes its share of the bonds, so a formally empty shell has one too.", "What a shell has below the lowest energy that is counted, as in the 2s bands of N, O and F, is left out, so its count can be short.", "Energies are from the Fermi level, and states are counted down to −12 eV, or −17 for Ga 4s. A shell may have gaps between its marks, so its centre is a mean and needn't be a level. Weight in a distant band can pull a mark far out, and the centre too.", "Densities of states are of both spins, and are converged to about 5%, except beside narrow peaks and in dips. Those at the Fermi level are averaged over about 0.1 eV, so beside a steep edge they take in its tail.", "The rest of the states lies in shells that aren't named, such as most elements' outer s, or in no orbital, as between the atoms. Most metals' empty p shells aren't projected on, so their neighbours' counts and shares take in part of that weight.", "The d shell of Sc is wide enough to take in part of the neighbours' states, so its weight in the filled states and at the Fermi level can be too high.", "These states are calculated without spin–orbit coupling, which would split Au 5d."], "values": {"filled_shells": {"Sc 3d": {"electrons_per_atom": 1.8, "centre_eV": -2.14, "lower_mark_eV": -6.4, "upper_mark_eV": -0.4}, "Au 5d": {"electrons_per_atom": 9.5, "centre_eV": -5.31, "lower_mark_eV": -5.7, "upper_mark_eV": -5.0}, "Ga 4s": {"electrons_per_atom": 1.3, "centre_eV": -6.49, "lower_mark_eV": -7.5, "upper_mark_eV": -4.6}, "Ga 4p": {"electrons_per_atom": 2.9, "centre_eV": -1.72, "lower_mark_eV": -3.6, "upper_mark_eV": -0.8}, "O 2p": {"electrons_per_atom": 4.9, "centre_eV": -6.58, "lower_mark_eV": -7.4, "upper_mark_eV": -5.4}}, "states_at_the_fermi_level_per_eV_per_atom": 0.28, "mean_states_per_eV_per_atom_in_ranges_from_the_fermi_level": {"−1.5 to 0 eV": 0.59, "−0.3 to 0 eV": 0.28, "0 to 0.3 eV": 0.59, "0 to 1.5 eV": 0.82}, "shares_at_the_fermi_level_percent": {"Sc 3d": 74, "Ga 4p": 9, "Au 5d": 1, "O 2p": 1, "the rest": 15}, "states_at_the_fermi_level_per_eV_per_atom_of_its_element": {"Sc 3d": 0.36, "Au 5d": 0.028, "Ga 4s": 0.004, "Ga 4p": 0.18, "O 2p": 0.012}}, "structure": {"cell": {"a": 6.108, "b": 13.836, "c": 6.094}, "sites": [["Sc", "4c", 0, 0.0722, 0.25], ["Sc", "4c", 0, 0.4215, 0.25], ["Sc", "8d", 0.25, 0.25, 0], ["Au", "4c", 0, 0.8824, 0.25], ["Ga", "4c", 0, 0.6195, 0.25], ["O", "4c", 0, 0.2522, 0.25]], "relaxed_in": "r²SCAN", "starting_structure": "a calculated one from the Alexandria database"}, "ground_state": {"method": "r²SCAN", "program": "our DFT code", "energy_above_hull_meV_per_atom": 80, "magnetic_order": "none"}, "notes_on_the_results": {"notes": ["Within 1.5 eV of the Fermi level the density of states, per eV and atom and averaged over about 0.1 eV, is highest (1.43) at the upper end of that range. Within 1.5 eV of the Fermi level it is lowest (0.21) at −0.10 eV."]}, "run_times": {"this_property": ["Our DFT code, r²SCAN single point with density of states (14 atoms, 294 k-points, 1,584-point k-mesh for the density of states): 88 s on 16 vCPUs (Intel Xeon)."]}}